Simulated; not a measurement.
{"formula": "KMgP3O9", "space_group": "R3", "property": "band gap", "method": {"name": "HSE06, without phonons or spin–orbit coupling, but for the values that name the coupling", "program": "dft"}, "notes": ["HSE06's band edges were sought on its k-mesh, at points where the ground state's bands lie at or near their edges, and where its own levels pointed to a narrower gap. So a place that symmetry doesn't fix is usually taken from those bands, and is only rough.", "Coordinates of k are in the reciprocal axes of the conventional cell."], "structure": {"cell": {"a": 10.184, "c": 7.005}, "sites": [["K", "3a", 0, 0, 0], ["Mg", "3a", 0, 0, 0.4917], ["P", "9b", 0.1031, 0.7595, 0.3594], ["O", "9b", 0.0526, 0.6979, 0.5728], ["O", "9b", 0.0769, 0.888, 0.3204], ["O", "9b", 0.188, 0.0779, 0.6656]], "relaxed_in": "r²SCAN", "starting_structure": "a calculated one from the Open Quantum Materials Database"}, "values": {"band_gap_eV": 7.51, "gap_type": "indirect", "valence_top_at": "near k = (0.5, −0.33, 0.19)", "conduction_bottom_at": "Γ", "least_direct_gap_eV": 7.55, "least_direct_gap_at": "Γ", "band_gap_with_spin_orbit_eV": 7.51}, "ground_state": {"method": "r²SCAN", "program": "dft", "energy_above_hull_meV_per_atom": 0, "band_gap_eV": 6.4, "magnetic_order": "none"}, "notes_on_the_results": {"notes": ["Spin–orbit coupling doesn't change the gap in r²SCAN on this structure, and so is taken not to change HSE06's."], "on_the_method": {"known_error": "In our tests on 19 crystals other than halides to which it gave over 6 eV, HSE06 missed the measured gap, mostly an edge of absorption, by 0.65 eV on average, and was usually too narrow."}}, "run_times": {"this_property": ["HSE06 single point with band energies (14 atoms, 3×3×3 k-mesh, bands at 4 k-points): 28 s on 16 vCPUs (Intel Xeon).", "r²SCAN+SOC single point with band energies (14 atoms, 54 k-points, with a search for the band edges over many further k-points): 15 s on 16 vCPUs (AMD EPYC).", "Together these used 11 vCPU-minutes.", "Of these, the runs added for a study of the band edges with spin–orbit coupling (methods run: r²SCAN+SOC) used 4.0 vCPU-minutes.", "A calculation may also rest on runs that weren't added for it."]}}